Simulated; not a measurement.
{"formula": "Na2NpO2Cl4", "space_group": "C2/m", "property": "magnetic ground state among collinear orders", "method": {"name": "r²SCAN", "program": "dft", "known_error": "On compounds of Ce, Yb and the actinides in our tests, it told rightly whether a magnet has a net moment or is an antiferromagnet in 29 of 41, and gave moments to 30 of 43 that have no magnetic order."}, "notes": ["The moments are spins alone, and a site's is that within a sphere whose radius is about 0.4 of its atom's shortest bond.", "The values with spin–orbit coupling rest on a further run, with no atom moved and the spins started along c. All the others leave it out. A small change in an actinide's spin doesn't show that the coupling matters little.", "A partly filled 5f shell has several states in r²SCAN, and a calculation can end in one that is up to 0.1 eV per atom above the lowest, with another gap and another ranking of the magnetic orders.", "The moments on neptunium are the spins alone, without the orbital moment, which opposes the spin and is usually as large or larger. The real moments on neptunium, and their order, may be quite different, or they may vanish.", "r²SCAN puts the filled 5f levels of neptunium too high and the empty ones too low, so the real gap may be much wider than r²SCAN's, as it was by 1.5 to 2 eV in our tests of three dioxides.", "With spin–orbit coupling a gap in r²SCAN is usually too narrow, so it needn't be nearer the real one than the gap without."], "caution": "Some of these results are doubtful; see the notes after them.", "values": {"magnetic_order": "ferromagnetic", "kind_of_order_is_decided_in_this_method": false, "net_moment_μB_per_formula_unit": 1.0, "magnetisation_T": 0.056, "site_moments_μB": {"Np": 0.8, "O": -0.04}, "with_spin_orbit": {"sizes_of_spin_moments_μB": {"Np": 0.73}, "net_spin_moment_μB_per_formula_unit": 0.92}, "without_it_on_the_same_k_points": {"sizes_of_spin_moments_μB": {"Np": 0.8}, "net_spin_moment_μB_per_formula_unit": 1.0}, "list_of_orders": [{"order": "spins opposed in none of the Np–Np pairs at 4.81 Å and half at 6.98 Å", "energy_meV_per_magnetic_atom": -0.3}, {"order": "spins opposed in none of the Np–Np pairs at 4.81 Å and all at 6.98 Å", "energy_meV_per_magnetic_atom": -0.1}, {"order": "spins opposed in all of the Np–Np pairs at 4.81 Å and half at 6.98 Å", "energy_meV_per_magnetic_atom": -0.1}, {"order": "parallel spins", "energy_meV_per_magnetic_atom": 0}]}, "structure": {"cell": {"a": 11.926, "b": 7.256, "c": 4.81, "beta": 93.69}, "sites": [["Na", "4i", 0.317, 0, 0.2633], ["Np", "2a", 0, 0, 0], ["O", "4i", 0.0901, 0, 0.7288], ["Cl", "8j", 0.1324, 0.2667, 0.2254]], "relaxed_in": "r²SCAN", "starting_structure": "a calculated one from the Alexandria database"}, "ground_state": {"method": "r²SCAN", "program": "dft", "energy_above_hull_meV_per_atom": 35}, "notes_on_the_results": {"notes": ["By their coarse meshes of k-points, the list's energies can be several meV off.", "The lowest orders that were compared lie within 1 meV per magnetic atom of each other, so in this method the crystal would order only below about 10 K, if at all, unless other pairs of spins couple more strongly.", "The magnetic order is undecided, since the lowest states are too close to rank with confidence. One of them has opposed spins and no net moment, and the values are for another.", "No state is clearly lower than this one, of those found from seven collinear starts. The list's distances and energies, per Np, are from rougher runs with fewer k-points, on the structure relaxed from parallel spins. With the full k-points, and relaxed only where that promised a gain, the best other state lies 0.3 meV per Np lower. That is so slight that parallel spins are shown by convention. The gap depends on the order: in r²SCAN and on the same k-points, another state, with opposed spins and no net moment, has a gap that is 0.08 eV wider. The list leaves out further states, from +0.2 up."]}}